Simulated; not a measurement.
{"formula": "La2Hf2O7", "space_group": "Fd-3m", "property": "the optical frequencies, with the atoms that move in each", "method": {"name": "lattice dynamics at Γ, starting from the crystal as relaxed in vdW-DF-cx", "program": "VASP 6.6.1", "run_in": "vdW-DF-cx", "as_run": ["VASP calculated the vibrations at Γ from displacements in vdW-DF-cx, for the relaxed crystal."], "in_general": "The harmonic frequencies at the zone centre of the primitive cell are calculated in the ground state's own method and magnetic order, for a metal or an insulator. They leave out the longitudinal shift, anharmonicity and the rest of the zone, so they can't show that a crystal is stable. Against 15 or more crystals' measurements, r²SCAN's and HSE06's highest frequency was typically 2 or 3% off, more if soft. Our DFT code gives the force constants, or VASP the forces on displaced atoms, from which our own scripts take them. The scripts impose the crystal's symmetry and the acoustic sum rule, and find the modes."}, "notes": ["VASP calculated the vibrations at Γ from displacements in vdW-DF-cx, for the relaxed crystal."], "structure": {"origin_choice": 2, "cell": {"a": 10.731}, "sites": [["La", "16c", 0, 0, 0], ["Hf", "16d", 0.5, 0.5, 0.5], ["O", "8a", 0.125, 0.125, 0.125], ["O", "48f", 0.4188, 0.125, 0.125]], "relaxed_in": "vdW-DF-cx", "starting_structure": "a calculated one from the Materials Project"}, "values": {"lowest_optical_vibration_at_Γ_in_cm⁻¹": 57, "highest_vibration_at_Γ_without_the_longitudinal_shift_in_cm⁻¹": 756}, "notes_on_the_results": {"notes": ["Optical vibrations at Γ in cm⁻¹, each with the element that has the largest share of its kinetic energy: 57 (×3, 97% La), 85 (×3, 51% Hf), 87 (×2, 53% La), 103 (×3, 94% Hf), 131 (×2, 42% O), 134 (×3, 85% La), 164 (×3, 57% Hf), 204 (96% Hf), 230 (×3, 98% O), 242 (×3, 100% O), 260 (85% La), 275 (×3, 98% O), 293 (×3, 56% O), 302 (×3, 100% O), 317 (×2, 100% O), 319 (×2, 50% O), 352 (87% O), 358 (×3, 91% O), 388 (×3, 100% O), 484 (100% O), 500 (×3, 96% O), 507 (×3, 100% O), 569 (×3, 99% O), 586 (×3, 100% O), 756 (×3, 100% O). In a polar crystal these are the transverse frequencies.", "Each element's frequency in cm⁻¹, if one of its atoms moved in every primitive cell, all in step, with the other atoms held, as a root mean square over sites and directions: La 145, Hf 174 and O 427. The root mean square of all the frequencies at Γ, with the three acoustic ones as zero, is 354 cm⁻¹."]}, "run_times": {"this_calculation": ["VASP, vdW-DF-cx forces in one displaced cell for Γ phonons, 6 runs (22 atoms, 3×3×3 k-mesh): 2.5 to 5.5 min each on 16 vCPUs, summing to 28 min."]}}